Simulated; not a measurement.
{"formula": "CuPtPS2", "space_group": "Cmc2_1", "property": "second-order optical susceptibility", "method": {"name": "r²SCAN perturbation theory to third order, for the electrons at low frequency with the ions held", "program": "The DFT code, with our own scripts for the figures over directions", "known_error": "The error of these figures isn't known, since our tests against measurement counted no such run."}, "notes": ["The response has local fields but no excitons, and keeps r²SCAN's own gap, which is about 0.2 eV on its k-mesh, though a mesh can miss the band edges.", "Copper's filled 3d levels lie too high in r²SCAN, which often makes the gap far too narrow, so the electrons' response may be several times too large.", "The values leave out spin–orbit coupling.", "The remaining notes are on the crystal's structure and ground state.", "r²SCAN puts Cu's and Ag's filled d levels too high, so such a compound's gap is typically 0.6 to 1.1 eV too narrow, and can close."], "caution": "Some of these results are doubtful; see the notes after them.", "structure": {"cell": {"a": 3.684, "b": 15.705, "c": 5.734}, "sites": [["Cu", "4a", 0, 0.0501, 0], ["Pt", "4a", 0, 0.3177, 0.017], ["P", "4a", 0, 0.2685, 0.4093], ["S", "4a", 0, 0.0846, 0.621], ["S", "4a", 0, 0.3784, 0.628]], "relaxed_in": "r²SCAN", "starting_structure": "a calculated one, made by putting other elements into a structure from the Materials Project or the Crystallography Open Database and relaxing it with the learned potential PET-OMat"}, "values": {"powder_d_pm_per_V": null, "largest_d_with_pump_and_harmonic_polarised_alike_pm_per_V": null}, "ground_state": {"method": "r²SCAN", "program": "dft", "energy_above_hull_meV_per_atom": 0, "magnetic_order": "none"}, "notes_on_the_results": {"notes": ["This run failed a check, so its figures are only in these notes, as calculated, and aren't given as values. In r²SCAN the gap is only 0.13 eV, under our limit of 0.3 eV, below which a response of third order may be far off. In r²SCAN the least direct gap is only 0.69 eV, under our limit of 0.7 eV, below which a response of third order depends strongly on the gap, and may not be converged.", "d = χ⁽²⁾/2 in pm/V, with x, y and z along a, b and c: d₃₃ = −354, d₃₂ = +125, d₃₁ = +31.1, and symmetry gives the rest.", "Kurtz and Perry's root mean square over orientations, as for a powder, is 152 pm/V. With the pump and its harmonic polarised alike, d reaches 354 pm/V, along c.", "The electrons' refractive index at low frequency is 4.277 for light polarised along a, 4.069 along b and 4.230 along c. Miller's ratio, the powder's d over the cube of the mean susceptibility of 16.6, is 0.033 pm/V. The run bounds its own numerical error at 0.15 pm/V in an entry of d."]}, "run_times": {"this_property": ["r²SCAN DFPT Raman tensors and χ⁽²⁾ with their ground state (10 atoms, 48 k-points, 750-point k-mesh for the density and further k-points of its own for the field's response): 13 min on 16 vCPUs (AMD EPYC)."]}}